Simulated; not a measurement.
{"formula": "Y2ScZrSb4", "space_group": "P2/m", "property": "plasma frequency and Fermi velocity", "method": {"name": "r²SCAN+rVV10", "program": "The DFT code and BoltzTraP2 26.3.1", "known_error": "In our tests on 28 metals, its plasma frequencies missed the measured ones by 13% in the median and were mostly too high, most of all in the magnets Fe and FeSn, at 1.7 and 2.6 times the measured."}, "notes": ["BoltzTraP2 interpolated the bands from 732 irreducible k-points. The sums over the Fermi surface are at 300 K, without spin–orbit coupling. The plasma frequency is Drude's, unscreened. All electrons are taken to have one mean free path λ, which isn't calculated. Correlations that make electrons heavier are left out."], "values": {"plasma_frequency_eV": 3.61, "rms_fermi_velocity_1e5_m_per_s": 6.85, "resistivity_times_mean_free_path_1e-16_ohm_m2": 26.2, "lowest_plasma_frequency_eV": 3.51, "highest_plasma_frequency_eV": 3.69, "resistivity_times_mean_free_path_along_best_axis_1e-16_ohm_m2": 25.3, "resistivity_times_mean_free_path_along_worst_axis_1e-16_ohm_m2": 26.9}, "structure": {"cell": {"a": 7.345, "b": 4.236, "c": 7.36, "beta": 109.28}, "sites": [["Y", "1a", 0, 0, 0], ["Y", "1e", 0.5, 0.5, 0], ["Sc", "1f", 0, 0.5, 0.5], ["Zr", "1g", 0.5, 0, 0.5], ["Sb", "2m", 0.2448, 0, 0.7349], ["Sb", "2n", 0.2544, 0.5, 0.2645]], "relaxed_in": "r²SCAN+rVV10", "starting_structure": "a calculated one from the Alexandria database"}, "ground_state": {"method": "r²SCAN+rVV10", "program": "dft", "energy_above_hull_meV_per_atom": 28, "magnetic_order": "none"}, "notes_on_the_results": {"notes": ["The plasma frequency is 3.69 eV along b, 3.62 at 10° from [10−1] and 3.51 at 11° from [101], with a root mean square of 3.61. On their own k-mesh, these sums have 0.29 states per eV and atom at the Fermi level.", "The resistivity times λ is 25.3 × 10⁻¹⁶ Ω m² along b, 26.4 at 8° from c and 26.9 at 8° from the normal to the bc plane, with a harmonic mean of 26.2."]}, "run_times": {"this_property": ["r²SCAN+rVV10 single point with band energies, 5 runs (8 atoms, 224 k-points): from 10 s (bands at 100 k-points) to 22 s (bands at 732 k-points) on 16 vCPUs (AMD EPYC), summing to 74 s.", "BoltzTraP2, band interpolation and Boltzmann transport, 3 runs (8 atoms, 6 bands): from 3 s (100 irreducible k-points) to 4 s (732 irreducible k-points) on 4 vCPUs (AMD EPYC), summing to 11 s.", "Together these used 20 vCPU-minutes."]}}